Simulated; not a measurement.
{"formula": "KTl2BrF2", "space_group": "P2_1/m", "property": "relaxed structure and formation energy", "method": {"name": "r²SCAN+rVV10", "program": "our DFT code"}, "notes": ["The values with spin–orbit coupling rest on a further run, with no atom moved. All the others leave it out. In our tests on six compounds, our DFT code and VASP differed by 0.01 eV per atom on average in the coupling's effect on the formation energy.", "The hull is built from a list of measured and predicted phases of these elements, in the same method. Most of those were relaxed by a learned potential and then loosely by DFT, which in a few left the potential's cell as it was.", "Without spin–orbit coupling, which lowers free atoms of Tl, Pb, Bi and Po, the cohesive energy is too high.", "A label such as Tl1 counts that element's sites, in the structure's order.", "The formation energy is relative to bcc K, hcp Tl, solid Br₂ and F₂ molecules.", "Our list of phases has no other structure of this formula, so none was compared.", "Without spin–orbit coupling, the gap in r²SCAN+rVV10 of a halide of Tl or Pb is typically about 10% too narrow.", "With spin–orbit coupling a gap in r²SCAN+rVV10 is usually too narrow, so it needn't be nearer the real one than the gap without."], "values": {"formation_energy_eV_per_atom": -1.909, "energy_above_hull_meV_per_atom": 28, "cohesive_energy_eV_per_atom": 3.39, "band_gap_eV": 3.11, "gap_is_direct": false, "least_direct_gap_eV": 3.43, "density_g_per_cm3": 6.2, "volume_Å3_per_atom": 25.24, "magnetic_order": "none", "formation_energy_with_spin_orbit_eV_per_atom": -1.857, "band_gap_with_spin_orbit_eV": 2.94, "least_direct_gap_with_spin_orbit_eV": 3.16, "dimensions_of_bonding": 3, "is_polar": false, "nearest_neighbours_Å": {"Tl–F": 2.38, "K–F": 2.57, "Tl–Br": 3.08}, "neighbours": {"K": "4 F (2 at 2.57 and 2 at 2.63 Å), 3 Br (1 at 3.40 and 2 at 3.58 Å) and 1 Tl at 3.53 Å", "Tl1": "2 F at 2.38 Å (83° apart) and 1 Br at 3.08 Å [TlF₂Br trigonal pyramid]", "Tl2": "2 F at 2.40 Å (78° apart) and 1 Br at 3.36 Å [TlF₂Br, with angles of 78 and 84°; 2 more Br at 3.76 Å]", "Br": "2 Tl at 3.08 and 3.36 Å and 3 K (1 at 3.40 and 2 at 3.58 Å)", "F": "2 Tl at 2.38 and 2.40 Å and 2 K at 2.57 and 2.63 Å"}, "shortest_distances_of_other_pairs_Å": {"Tl–Tl": 3.4}, "lowest_mixture_of_other_formulas": [{"formula": "TlBr", "space_group": "Pm-3m", "share_of_atoms": 0.333, "formation_energy_eV_per_atom": -0.954, "structure_is_from": "the Materials Project"}, {"formula": "KF", "space_group": "Fm-3m", "share_of_atoms": 0.333, "formation_energy_eV_per_atom": -2.967, "structure_is_from": "the Materials Project"}, {"formula": "TlF", "space_group": "Pbcm", "share_of_atoms": 0.333, "formation_energy_eV_per_atom": -1.889, "structure_is_from": "the Materials Project"}], "energy_above_that_mixture_meV_per_atom": 28}, "structure": {"cell": {"a": 7.097, "b": 6.162, "c": 7.21, "beta": 106.11}, "sites": [["K", "2e", 0.1605, 0.25, 0.4529], ["Tl", "2e", 0.0709, 0.25, 0.9463], ["Tl", "2e", 0.5865, 0.25, 0.195], ["Br", "2e", 0.6513, 0.25, 0.674], ["F", "4f", 0.1396, 0.5067, 0.7268]], "relaxed_in": "r²SCAN+rVV10", "before_relaxation": {"source": "a calculated one from the Alexandria database", "space_group": "P2_1/m", "cell": {"a": 7.382, "b": 6.409, "c": 7.926, "beta": 107.28}, "sites": [["K", "2e", 0.1516, 0.25, 0.4562], ["Tl", "2e", 0.0647, 0.25, 0.9136], ["Tl", "2e", 0.5928, 0.25, 0.2338], ["Br", "2e", 0.6559, 0.25, 0.6556], ["F", "4f", 0.14, 0.5042, 0.7172]]}}, "notes_on_the_results": {"notes": ["DFT reaches this structure both by itself and after a learned potential has taken the relaxation's first steps. No distortion of lower symmetry was looked for, except any that an order of spins or orbitals brings, so the crystal may be unstable against one.", "Through its 1 Br and 2 F, each Tl shares corners with 3 Tl (Tl–F/Br–Tl 119 to 124°). That count leaves out K.", "The crystal's strongest bonds, judged by their lengths, formed layers before its relaxation, and now form a three-dimensional network. A bond that joins them, K–Tl, has shortened from 4.16 to 3.53 Å.", "No moments survive from a start with parallel spins.", "The band gap is indirect, from the zone-boundary point k = (0.5, 0, −0.5) to a point near k = (0.01, 0.19, −0.42). The least direct gap lies at the zone-boundary point k = (0.5, 0, −0.5). Here k is in the reciprocal axes of the conventional cell."], "on_the_method": {"known_error": "On compounds with a large volume per atom in our tests, it missed measured formation enthalpies by 0.06 eV per atom and volumes by 1.7% on average. Its competing phases and elements may have used any of our builds. Put on one zero, their energies agreed within 0.13 meV per atom in nine of ten, but about one magnetic run in fifty ended in another state."}}, "run_times": {"relaxation_and_ground_state": ["The learned potential PET-MAD, first guess at the structure, which DFT may not use (12 atoms): 13 s on 4 vCPUs (AMD EPYC).", "Our DFT code, r²SCAN+rVV10 single point, 3 runs (12 atoms): from 12 s (24 k-points) to 18 s (24 k-points, spin-polarised) on 4 vCPUs (Intel Xeon), summing to 47 s.", "Our DFT code, r²SCAN+rVV10 single point (12 atoms, 120 k-points): 15 s on 16 vCPUs (Intel Xeon).", "Our DFT code, r²SCAN+rVV10 relaxation, 3 runs (12 atoms): from 4 s (24 k-points, 2 steps) to 9 s (3×3×3 k-mesh, 7 steps) on 16 vCPUs, summing to 22 s.", "Our DFT code, r²SCAN+rVV10 single point with band energies, 2 runs (12 atoms, 36 k-points): 4 s (bands at 29 k-points) and 8 s (bands at 86 k-points) on 16 vCPUs.", "Our DFT code, r²SCAN+rVV10 single point with band energies (12 atoms, 36 k-points, bands at 15 k-points): 20 s on 4 vCPUs (Intel Xeon).", "Our DFT code, r²SCAN+rVV10+SOC single point with band energies, 2 runs (12 atoms, 24 k-points): 11 s (bands at 14 k-points) and 13 s (with a search for the band edges over many further k-points) on 16 vCPUs (Intel Xeon).", "Together these used 25 vCPU-minutes."]}}